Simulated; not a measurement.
{"formula": "V6O13", "space_group": "Fmmm", "property": "surface energy and work function", "of": {"face": "(1 1 5)", "termination": "5 O, with V at 0.25 Å beneath it as cut"}, "method": {"name": "r²SCAN on a slab", "program": "dft", "known_error": "In our r²SCAN tests on four faces of Fe and Ni, work functions were 0.25 to 1.0 eV too low, and Fe's mean surface energy matched measurement; other magnets' are untested."}, "notes": ["The slab was started in the crystal's magnetic order, and no other was tried at the face.", "The surface stress is rough: in our test on one face of a metal, it went from 0.8 to 1.9 N/m with the mesh and the thickness.", "The moments are sizes, for each element's outermost atoms, however deep those lie. Each is within a sphere whose radius is about 0.4 of its atom's shortest bond, so a change in that bond at the face changes the value by that alone.", "The cut breaks 14.7 V–O (1.64 to 2.34 Å) bonds per nm², for the two new faces together.", "The slab's atoms weren't shaken in DFT, so any distortion that orders the orbitals at the face may have been missed. In our tests with a U on six faces whose ions have a choice of orbitals, shaking lowered two surface energies, by 12 and 23%.", "The slab is bare and stoichiometric. A learned potential (PET-OMat) chose its cut and starting positions, from which r²SCAN relaxed it, with its middle held. A reconstruction may have been missed, and no other thickness was tried.", "The remaining notes are on the crystal's structure and ground state.", "A real form can lie above another if it is made at high pressure or temperature. DFT can also misrank two forms, as r²SCAN puts rutile above anatase, and hcp Co above bcc.", "Without a U, r²SCAN can turn an insulating oxide or halide with moments into a metal.", "r²SCAN can give a metal moments that are too large, or that the real one lacks, and can choose the wrong order."], "caution": "Some of these results are doubtful; see the notes after them.", "values": {"surface_energy_J_per_m2": 1.17, "work_function_eV": 5.47, "tensile_surface_stress_averaged_over_directions_N_per_m": 0.3, "outer_atoms_move_out_from_slab_middle_A": {"O": {"least": -0.14, "greatest": 0.38}}, "moment_within_spheres_of_topmost_atoms_μB": {"V": 0.83}, "their_moment_within_spheres_in_the_crystal_μB": {"V": 0.44}}, "structure": {"cell": {"a": 3.672, "b": 11.813, "c": 19.821}, "sites": [["V", "8h", 0, 0.1483, 0], ["V", "16m", 0, 0.147, 0.1818], ["O", "4a", 0, 0, 0], ["O", "8h", 0, 0.3214, 0], ["O", "8i", 0, 0, 0.1968], ["O", "16m", 0, 0.1517, 0.099], ["O", "16m", 0, 0.1766, 0.2985]], "relaxed_in": "r²SCAN", "starting_structure": "a calculated one from the Materials Project", "slab": {"atoms": 152, "thickness_A": 10.5, "surface_cell": {"a": 6.19, "b": 26.47, "gamma": 91.6}}}, "ground_state": {"method": "r²SCAN", "program": "dft", "energy_above_hull_meV_per_atom": 11, "magnetic_order": "antiferromagnetic", "kind_of_order_is_decided_in_this_method": false}, "notes_on_the_results": {"notes": ["Relaxed in a learned potential, the crystal itself gains a little by distorting, which may have lowered this surface energy by up to 0.10 J/m².", "In r²SCAN+U (U = 1 eV on V) the crystal is a metal. Here it's relaxed and cut without the U, which our slabs keep only for closed shells, or for magnets with a clear gap. The slab's d or f electrons may still have settled in other orbitals than the crystal's, which isn't checked directly.", "Another cut of this face gives 1.09 J/m².", "The remaining notes are on the crystal's structure and ground state.", "The crystal lies 11 meV per atom above another structure of this formula, one from the Materials Project in space group C2/m.", "The magnetic order is undecided, since the lowest states are too close to rank with confidence."]}, "run_times": {"this_property": ["The learned potential PET-OMat, first guess at the structure, which DFT may not use (38 atoms): 8 s on 4 vCPUs (Intel Xeon).", "The learned potential PET-OMat, screening and relaxations of candidate slabs, 8 runs: from 8 s (at most 96 atoms) to 9.0 min (at most 170 atoms, 8 faces) on 16 vCPUs (AMD EPYC), summing to 28 min.", "r²SCAN relaxation in a fixed cell, 5 runs (spin-polarised, cell with vacuum): from 5.7 min (152 atoms, 10 k-points, 10 steps) to 13 min (152 atoms, 12 k-points, 15 steps) on 32 vCPUs (AMD EPYC), summing to 47 min.", "r²SCAN relaxation in a fixed cell (114 atoms, 20 k-points, spin-polarised, cell with vacuum, 8 steps): 3.7 min on 16 vCPUs (AMD EPYC).", "r²SCAN single point, 6 runs (spin-polarised): from 5.8 min (152 atoms, 27 k-points, cell with vacuum) to 35 min (152 atoms, 30 k-points, cell with vacuum) on 32 vCPUs, summing to 83 min.", "r²SCAN single point, 3 runs (spin-polarised): from 4.0 min (38 atoms, 540 k-points) to 8.4 min (38 atoms, 690 k-points) on 16 vCPUs (AMD EPYC), summing to 18 min.", "Together these used 82 vCPU-hours.", "These runs were for 6 cuts of its faces together."]}}